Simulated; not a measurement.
{"conductor": "NiSi (MnP type)", "space_group": "Pnma", "boundary": "(110) twin boundary", "disorientation_deg": 67, "guest": "Ni in place of Si", "series": ["The resistance that guests add to the (110) twin boundary of NiSi (MnP type)", "The resistance that Ni adds to conductors' grain boundaries"], "method": "Landauer transmission at zero bias between two semi-infinite perfect crystals, from plane-wave PAW DFT in our DFT code, in r²SCAN, PBEsol and LAK (the meta-GGA of Lebeda, Aschebrock and Kümmel), all on one structure. The junction's potential comes from a slab of 138 atoms, with about 15 Å or more of each crystal, k-points that span 38 Å or more, a Gaussian smearing of 0.1 eV and no search for lower electronic states. Each crystal's potential comes from a bulk run of its own. The plane waves fade out smoothly around 480 eV in r²SCAN, 360 eV in PBEsol and 570 eV in LAK. The conductance per area, G, is averaged over the electrons' energies at 300 K, with the atoms at rest, and is summed over 999 inequivalent k-points in r²SCAN, which the program refined. With G₁ and G₂ the perfect crystals' ballistic conductances, the specific resistance is 1/G − (1/G₁ + 1/G₂)/2, a formula that takes the arriving electrons' directions to be randomised. 1 fΩ m² is 10⁻¹⁵ Ω m². Those sizes and methods are of the cell with 2.94 guests per nm². The clean boundary has the same cutoffs, in its own repeat.", "structure_found_by": "The clean boundary is flat, ordered and at 0 K. 999 trials on interatomic potentials, ranked by the learned potential PET-MAD, proposed its forms, at the crystal's own composition. r²SCAN relaxed the best in a periodic bicrystal, whose boundaries are about 13 Å apart, and this is the lowest that ended soundly, or the simplest that ties with it. It was then set between two perfect crystals at r²SCAN's lattice, which were held at the offset of that bicrystal's grains, and r²SCAN relaxed the 18 Å between them again, in a slab with about 7 Å or more of each. At 1.47 guests per nm², a learned potential proposed the guest's sites, r²SCAN relaxed 5 of them, and the lowest sound one was taken. Each denser cell starts from that site in a smaller repeat, with no new search, so it needn't be the lowest form at its coverage, and whether it would form wasn't calculated. Every cell was relaxed as a bicrystal with guests at one of its two boundaries, whose grains could part and slide, and then between perfect crystals as the clean one was. The guests are an ordered array, and not a random one. The dilute guest had no moment over 0.1 μB, so no cell has spin.", "tests": "On 15 ordered grain boundaries in 11 conductors, 25 Å of each crystal in the slab changed the resistance by at most 0.5%. Relaxing a region about 10 Å thicker around each of those boundaries changed its resistance by at most 2%. As a second code, SIESTA with TBtrans repeated 200 of our smaller ordered boundaries in PBEsol, on the same structures and by the same formula. Of those, 95 had a guest, and 183 were drawn at random. It gave no result on 2 more. Our DFT code's whole resistance differed from SIESTA's by a median 1.3%, and by at most 20%. In seven null tests, in which the guest was the host's own atom in a shaken supercell, the resistance came within 1.5% of the clean boundary's, and our margin for a real change is twice that. Without the refined run, what the guests add in the main method moved by a median 0.2% of the clean boundary's resistance, and by at most 3%, in 51 cells of 19 cases. A null test at copper's coherent twin was then 3.6% off, so without that run the margin is 7% at a boundary that reflects under a tenth.", "lab_check": "We found no usable measurement of what a known amount of an impurity adds to a boundary's resistance. On elemental metals' clean boundaries this method missed its lab check, as in earlier studies, since real polycrystals resisted up to several times as much.", "the_dilute_site": {"about": "In r²SCAN, PBEsol and RPBE, on r²SCAN's structures, scaled to each method's lattice, at a fixed length and at 0 K. A negative energy favours the boundary over the guest's lowest such site in the bulk. In 20 tests, twice the area moved such an energy by about 0.04 eV on average (3 to 6% of the mean size), and by 0.2 eV at most. The lab check above isn't of these energies.", "sort": "in place of Si", "distance_from_the_boundary's_plane_A": 0.18, "segregation_energy_eV": {"r²SCAN": -1.03, "PBEsol": -1.01, "RPBE": -0.93}}, "by_coverage": [{"guests_per_nm2": 1.47, "guests'_spacing_along_their_rows_and_between_those_A": [8.3, 8.2], "doubts": ["Some of these results are doubtful; see the notes after them."], "results": {"r²SCAN": {"specific_resistance_fOhm_m2": 1.31, "conductance_per_fOhm_m2": 0.3377, "perfect_crystal's_ballistic_conductance_per_fOhm_m2": 0.605, "percent_of_channels_reflected": 44.2, "program's_estimate_of_the_k_sum's_error_in_the_conductance_percent": 0.6}, "PBEsol": {"specific_resistance_fOhm_m2": 1.28, "conductance_per_fOhm_m2": 0.3452, "perfect_crystal's_ballistic_conductance_per_fOhm_m2": 0.617, "percent_of_channels_reflected": 44.1, "program's_estimate_of_the_k_sum's_error_in_the_conductance_percent": 0.6}, "LAK": {"specific_resistance_fOhm_m2": 1.34, "conductance_per_fOhm_m2": 0.3327, "perfect_crystal's_ballistic_conductance_per_fOhm_m2": 0.599, "percent_of_channels_reflected": 44.5, "program's_estimate_of_the_k_sum's_error_in_the_conductance_percent": 0.6}}, "clean_boundary's_specific_resistance_fOhm_m2": {"r²SCAN": 1.17, "PBEsol": 1.15, "LAK": 1.19}, "added_resistance_fOhm_m2": {"r²SCAN": 0.14, "PBEsol": 0.13, "LAK": 0.15}, "added_as_percent_of_the_clean": {"r²SCAN": 12, "PBEsol": 11, "LAK": 13}, "agreement": "All 3 methods with a value have it raise the resistance, by 11% to 13%.", "in_r²SCAN": {"guest's_neighbours_within_1.25_times_its_shortest_bonds_A": {"Si": [2.27, 2.33, 2.38], "Ni": [2.44, 2.48, 2.49, 2.5, 2.56, 2.59, 2.68]}, "widening_over_the_clean_boundary_A": -0.06, "grains'_slide_from_the_start_A": 0.03, "largest_change_in_a_distance_under_3.5_A_from_the_start_A": 0.03, "guest's_Bader_charge_e": -0.22}, "notes_on_the_results": {"doubts": ["In r²SCAN and PBEsol and LAK this cell or the clean one lacks the second, refined self-consistent run, so their difference is less sure."]}}, {"guests_per_nm2": 2.94, "guests'_spacing_along_their_rows_and_between_those_A": [5.6, 6.1], "doubts": ["Some of these results are doubtful; see the notes after them."], "results": {"r²SCAN": {"specific_resistance_fOhm_m2": 1.56, "conductance_per_fOhm_m2": 0.3113, "perfect_crystal's_ballistic_conductance_per_fOhm_m2": 0.605, "percent_of_channels_reflected": 48.5, "program's_estimate_of_the_k_sum's_error_in_the_conductance_percent": 0.6}, "PBEsol": {"specific_resistance_fOhm_m2": 1.51, "conductance_per_fOhm_m2": 0.3188, "perfect_crystal's_ballistic_conductance_per_fOhm_m2": 0.616, "percent_of_channels_reflected": 48.3, "program's_estimate_of_the_k_sum's_error_in_the_conductance_percent": 0.6}, "LAK": {"specific_resistance_fOhm_m2": 1.6, "conductance_per_fOhm_m2": 0.3057, "perfect_crystal's_ballistic_conductance_per_fOhm_m2": 0.599, "percent_of_channels_reflected": 49.0, "program's_estimate_of_the_k_sum's_error_in_the_conductance_percent": 0.6}}, "clean_boundary's_specific_resistance_fOhm_m2": {"r²SCAN": 1.17, "PBEsol": 1.15, "LAK": 1.19}, "added_resistance_fOhm_m2": {"r²SCAN": 0.39, "PBEsol": 0.37, "LAK": 0.42}, "added_as_percent_of_the_clean": {"r²SCAN": 33, "PBEsol": 32, "LAK": 35}, "agreement": "All 3 methods with a value have it raise the resistance, by 32% to 35%.", "in_r²SCAN": {"guest's_neighbours_within_1.25_times_its_shortest_bonds_A": {"Si": [2.27, 2.35, 2.38], "Ni": [2.42, 2.46, 2.51, 2.51, 2.56, 2.57, 2.66]}, "widening_over_the_clean_boundary_A": -0.11, "grains'_slide_from_the_start_A": 0.09, "largest_change_in_a_distance_under_3.5_A_from_the_start_A": 0.13, "guest's_Bader_charge_e": -0.19}, "notes_on_the_results": {"doubts": ["In r²SCAN and PBEsol and LAK this cell or the clean one lacks the second, refined self-consistent run, so their difference is less sure."]}}], "the_boundary": {"about": "In r²SCAN, for the clean boundary in the periodic bicrystal. A bond joins unlike atoms within 2.94 Å. An atom is disturbed if its neighbours lie, as a root mean square, over a tenth of the shortest bond from their places in either grain.", "lattice_constants_A": [5.111, 3.345, 5.569], "energy_J_m2": 0.647, "excess_volume_A3_per_A2": -0.05, "repeat's_area_A2": 34.0, "the_boundary's_plane_is": "a glide plane", "disturbed_atoms_per_nm2": 35.3, "net_bonds_missing_per_nm2": 0.0, "shortest_distances_A": {"bicrystal": {"Ni–Ni": 2.6, "Ni–Si": 2.25, "Si–Si": 2.5}, "bulk": {"Ni–Ni": 2.64, "Ni–Si": 2.26, "Si–Si": 2.65}}}, "structure_at_2.94_guests_per_nm2": {"guest's_place_among_the_atoms_between_counted_from_0": 24, "repeat_in_the_plane_A": [[5.5689, 0.0, 0.0], [0.0, 6.1081, 0.0]], "lower_crystal": {"fills_the_heights_below_A": 3.463, "vectors_A": [[5.5689, 0.0, 0.0], [0.0, 6.1081, 0.0], [0.0, -1.8314, 2.7987]], "atoms_A": [["Ni", 8.012, 5.076, 5.583], ["Ni", 5.227, 6.233, 8.339], ["Ni", 5.908, 8.371, 9.738], ["Ni", 8.692, 7.214, 6.982], ["Si", 4.64, 5.808, 6.062], ["Si", 7.424, 5.501, 7.86], ["Si", 9.28, 7.64, 9.259], ["Si", 6.496, 7.946, 7.461]]}, "atoms_between_A": [["Si", 3.709, 5.2, 3.671], ["Ni", 0.341, 5.928, 4.14], ["Ni", 3.13, 2.948, 4.177], ["Si", 0.935, 3.682, 4.666], ["Si", 1.858, 1.231, 5.05], ["Ni", 5.228, 1.969, 5.522], ["Ni", 2.446, 5.083, 5.604], ["Si", 4.645, 5.818, 6.063], ["Si", 3.737, 3.382, 6.456], ["Ni", 0.343, 4.111, 6.956], ["Ni", 3.126, 1.128, 6.967], ["Si", 0.933, 1.857, 7.434], ["Si", 1.841, 5.543, 7.882], ["Ni", 5.229, 0.162, 8.321], ["Ni", 2.446, 3.281, 8.339], ["Si", 4.645, 4.052, 8.919], ["Si", 3.69, 1.565, 9.23], ["Ni", 0.322, 2.302, 9.657], ["Ni", 3.118, 5.465, 9.752], ["Si", 0.871, 6.103, 10.318], ["Si", 1.881, 3.776, 10.565], ["Ni", 2.346, 1.558, 11.092], ["Ni", 5.284, 4.27, 11.221], ["Si", 4.495, 2.038, 11.559], ["Ni", 3.794, 5.993, 12.274], ["Ni", 3.159, 3.628, 12.47], ["Ni", 0.485, 0.72, 12.51], ["Si", 1.003, 2.917, 12.831], ["Si", 1.903, 5.326, 13.34], ["Ni", 5.299, 4.582, 13.797], ["Ni", 2.496, 1.46, 13.841], ["Si", 4.663, 0.739, 14.286], ["Si", 3.771, 3.151, 14.701], ["Ni", 0.398, 2.432, 15.151], ["Ni", 3.196, 5.416, 15.264], ["Si", 0.991, 4.678, 15.693], ["Si", 1.921, 1.038, 16.068], ["Ni", 5.293, 0.289, 16.564], ["Ni", 2.512, 3.283, 16.639], ["Si", 4.709, 2.539, 17.078], ["Si", 3.798, 4.983, 17.505], ["Ni", 0.413, 4.247, 17.969], ["Ni", 3.19, 1.126, 18.003], ["Si", 0.998, 0.392, 18.48], ["Si", 1.918, 2.831, 18.891], ["Ni", 5.294, 2.101, 19.355], ["Ni", 2.511, 5.094, 19.411], ["Si", 4.711, 4.358, 19.891], ["Si", 3.782, 0.695, 20.284], ["Ni", 0.41, 6.074, 20.768], ["Ni", 3.192, 2.946, 20.804], ["Si", 0.994, 2.218, 21.281]], "upper_crystal": {"fills_the_heights_above_A": 21.483, "vectors_A": [[-5.5689, 0.0, 0.0], [0.0, -6.1081, 0.0], [0.0, 1.8314, 2.7987]], "atoms_A": [["Ni", 3.188, 5.388, 15.207], ["Ni", 5.972, 4.231, 17.963], ["Ni", 5.292, 2.093, 19.362], ["Ni", 2.507, 3.25, 16.607], ["Si", 6.56, 4.656, 15.686], ["Si", 3.776, 4.963, 17.484], ["Si", 1.92, 2.825, 18.883], ["Si", 4.704, 2.518, 17.086]]}}, "run_times": ["r²SCAN relaxation between two leads, in our DFT code (92 atoms): 12 s on one H200.", "r²SCAN relaxation of a bicrystal and its third vector, in our DFT code (144 atoms): 186 s on 32 vCPUs (AMD EPYC 9755).", "r²SCAN relaxation of a bicrystal and its third vector, in our DFT code (144 atoms): 18 s on one H200.", "r²SCAN relaxation between two leads, in our DFT code, 2 runs (92 to 184 atoms): 238 to 480 s each on 32 vCPUs (AMD EPYC 9755, Intel Xeon).", "r²SCAN transmission in our DFT code, 2 runs (138 to 276 atoms): 142 to 322 s each on one H100.", "PBEsol transmission in our DFT code, 2 runs (138 to 276 atoms): 134 to 285 s each on one H100.", "LAK transmission in our DFT code, 2 runs (138 to 276 atoms): 175 to 429 s each on one H100.", "r²SCAN transmission in our DFT code (138 atoms): 1,313 s on 32 vCPUs (AMD EPYC).", "PBEsol transmission in our DFT code (138 atoms): 1,944 s on 32 vCPUs (Intel Xeon).", "LAK transmission in our DFT code (138 atoms): 4,557 s on 32 vCPUs (Intel Xeon).", "r²SCAN relaxation of a bicrystal and its third vector, in our DFT code, 2 runs (72 atoms): 42 to 137 s each on 16 vCPUs (AMD EPYC, Intel Xeon 6975P-C)."]}